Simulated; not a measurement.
{"formula": "Sn7GeO16", "space_group": "Immm", "property": "point defect", "of": {"defect": "interstitial H"}, "method": {"name": "r²SCAN supercell at one k-point, searched from several starting structures in PBEsol, corrected for its size, and set against HSE06's band edges", "program": "VASP 6.6.1, with our DFT code for the band edges and the permittivity, and pydefect 0.10.1 for the correction", "known_error": "Hydrogen's levels were 0.07 eV from measured ones on average in eight semiconductors; formation energies were 0.5 eV off for Schottky and Frenkel pairs, nearly all in halides, and a like calculation of neutral oxygen vacancies was 0.8 eV off."}, "notes": ["Charges from +1 to −1 were calculated, in a supercell of 120 atoms whose images lie 12.3 Å apart. There, at one mean-value k-point, away from Γ, VASP relaxed ten defect structures with PBEsol, and then, with r²SCAN, the best at each charge that the defect held. A relaxation stops, often at its first step in the second functional, once it is predicted to gain under 4 meV more in the first or 8 meV in the second, and that gain is counted. One that runs out of steps may have up to 50 meV left. The size correction (after Kumagai and Oba) uses a static permittivity of 9.9 to 13.1 by axis.", "Only its likeliest places were calculated, so a lower one may have been missed. Only the nearest neighbours are listed, so longer bonds may be left out. HSE06 often makes so wide a gap too narrow, by a few tenths of an eV or, in the widest, by over 2 eV, so levels may lie further from one edge or both than is given, and one just inside the true gap may be missed. The edges' error also passes into the formation energies of charged states, and of those with a shallow or localised carrier.", "The remaining notes are on the crystal's structure and ground state.", "The gap of an oxide of Zn, Cd, In or tetravalent Sn in r²SCAN is often half the real one."], "values": {"host_band_gap_eV": 2.84, "stable_charges": [1, 0], "transition_levels": [{"charges": "+1/0", "above_valence_band_eV": 2.81, "below_conduction_band_eV": 0.02, "kind": "shallow donor"}], "formation_energy_with_fermi_level_at_valence_band_top_eV": {"+1": -1.91, "0": 0.91}, "formation_energy_with_fermi_level_in_mid_gap_eV": -0.49, "growth_for_these_energies": {"favours_the_defect": "most", "chemical_potentials_from_elements_at_0_K_eV": {"H": -0.71}, "in_equilibrium_with": ["H₂ gas at 1000 K and 1 bar"]}}, "structure": {"cell": {"a": 6.671, "b": 6.682, "c": 12.634}, "sites": [["Sn", "2a", 0, 0, 0], ["Sn", "4i", 0, 0, 0.2544], ["Sn", "4j", 0.5, 0, 0.1233], ["Sn", "4j", 0.5, 0, 0.3765], ["Ge", "2c", 0.5, 0.5, 0], ["O", "4e", 0.3035, 0, 0], ["O", "4f", 0.2051, 0.5, 0], ["O", "8l", 0, 0.1872, 0.3849], ["O", "8l", 0, 0.1944, 0.1268], ["O", "8m", 0.3064, 0, 0.2491]], "relaxed_in": "r²SCAN", "starting_structure": "an ordered model of a disordered alloy, made by putting other elements into a structure from the Materials Project or the Crystallography Open Database and relaxing it with the learned potential PET-OMat"}, "ground_state": {"method": "r²SCAN", "program": "our DFT code", "energy_above_hull_meV_per_atom": 20, "magnetic_order": "none"}, "notes_on_the_results": {"notes": ["Aligned by the mean electrostatic potential, HSE06's valence-band top lies 0.90 eV below r²SCAN's, and its conduction-band bottom 0.17 eV above r²SCAN's, whose gap is 1.76 eV with the supercell's settings. These values leave out spin–orbit coupling, which hardly changes the ground state's gap. Unless it is said below, a deep level stays put while those edges move, so its depth changes by that edge's shift.", "The level (+1/0) is shallow: no deeper state of its electron was found by a search that began in PBEsol, and a hydrogen-like model with a calculated band mass of 0.23 free-electron masses binds it by roughly 0.022 eV.", "At a charge of +1, it has 1 O at 0.99 Å.", "H₂ is taken as no richer than at 1000 K and 1 bar, and all else is at 0 K. Steam and hydrogen's other gaseous compounds are counted only as solids at 0 K, so in a crystal that hydrogen reduces easily the true formation energy is higher. With the Fermi level less than 1.91 eV above the valence-band top its energy is below zero, so it would form until it had pushed the Fermi level back."]}, "run_times": {"this_property": ["Our DFT code, r²SCAN single point (24 atoms, 32 k-points): 11 s on 4 vCPUs (AMD EPYC).", "Our DFT code, HSE06 single point (24 atoms, 32 k-points): 51 s on 16 vCPUs (AMD EPYC).", "Our DFT code, r²SCAN single point with band energies (24 atoms, 75 k-points, bands at 4 k-points): 14 s on 4 vCPUs (AMD EPYC).", "Our DFT code, r²SCAN DFPT Γ-point phonons, permittivity and Born charges with their ground state (24 atoms, 72 k-points, further k-points of its own for the field's response): 2.2 min on 16 vCPUs (AMD EPYC).", "pydefect, finite-size charge corrections, 10 runs: 3 to 4 s each on 4 vCPUs (AMD EPYC), summing to 33 s.", "Its runs, timed or not, include those on the perfect crystal, and any on an element, but not those behind its hull of competing phases."]}}